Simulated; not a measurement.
{"fragment": "cyclo[CH(O)CHCHCHCH]", "formula": "C5H5O", "face": "Mo(111)", "about": "Part of a network of reactions for the thermal atomic layer deposition of Mo on itself. The slab was cut from the crystal at rev-vdW-DF2's lattice (a = 3.149 Å), and is 9.7 Å thick, with its lowest 50% of atoms held. In rev-vdW-DF2 its surface energy is 8% above that of the lowest face that was tried, (110). In rev-vdW-DF2's tests of this slab with Cl, CO and an adatom, a finer k-mesh than the energies' moved an energy of adsorption by up to 0.03 eV (1.5%), a wider cell (where the site was the same) by 0.010 eV (0.6%), and more held layers by 0.06 eV (3.7%), where the percentages are of those energies' mean size.", "method": "Plane-wave PAW DFT. rev-vdW-DF2 made the structures and vibrations, from starts that learned potentials proposed, and r²SCAN+rVV10, optB88-vdW and RPBE are single points on those structures. optB88-vdW is close kin to rev-vdW-DF2, so their agreement shows little, and RPBE has no dispersion, so it binds large fragments too weakly. A star marks what is adsorbed. Each fragment is alone in its cell on a clean face, where a film that grows is crowded and rough. Energies are electronic, with no zero-point energy unless they say so. The slab is Mo84, with its lowest 42 atoms held, in a cell of 1.20 nm² by 27.5 Å, with a dipole correction. Its k-mesh is 2×2 shifted for structures and 3×3 shifted for energies, which are extrapolated from a Gaussian smearing of 0.2 eV. Each energy had a search for lower electronic states. rev-vdW-DF2's also tested for a magnet, and the other methods have spin only where it found one. Free molecules and solids were relaxed in rev-vdW-DF2 too, in cells and meshes of their own, and each method has one cutoff for them and the slab. Atoms count as bonded within 1.22 times the sum of their covalent radii plus 0.1 Å, and hollows of different stacking aren't told apart. Wavenumbers are with the slab held still, so by the reduced mass the stretch of a bond to one of its atoms is too low, by up to about half where that atom is much the lighter.", "search": "The learned potential PET-MAD relaxed 112 starts, which were made by docking it at random sites. It then tried 96 changes to the lowest. Another learned potential relaxed 144 more starts. DFT relaxed 4 of the proposed structures.", "known_errors": ["Against 9 binding energies of H, O and small molecules on Ru, Rh and Ir, derived from measurements, the mean absolute error was 0.33 eV (29% of the mean size) in rev-vdW-DF2, 0.49 (43%) in r²SCAN+rVV10, 0.33 (29%) in optB88-vdW and 0.29 (25%) in RPBE. In rev-vdW-DF2, all of them were too strong. RPBE's error is mostly that of NH₃ and two alkanes, which it binds too weakly or not at all. In rev-vdW-DF2, 7 differences between them of over 0.2 eV (0.61 on average) were 25% off, and 100% had the right sign. So rev-vdW-DF2 missed our pass mark (0.2 eV and 25%, with differences under 50% off and 85% right in sign). Trends between faces are barely tested. No measured case had a halogen, a precursor or a large ligand, or was on Mo or a compound.", "A random 75 early fragments were searched again, about three times as hard and from another seed. In rev-vdW-DF2 that found a state over 0.1 eV lower (3% of a mean formation energy) in 6 of them, by at most 0.8 eV. The larger ones among them had had about 50 to 65 starts on PET-MAD, where later ones have 112."], "first_starts_that_became_something_else_on_PET-MAD": {"cyclo[C(O)CHCHCHCH]* + H*": 18, "[CH]1[CH][CH]2[O][CH]2[CH]1*": 3, "cyclo[CCHCH(O)CHCH]* + H*": 3, "CHCHCHCHCHO*": 2, "others": 2}, "formation_energy_eV": {"reaction": "H2O(g) + 5 CH4(g) → cyclo[CH(O)CHCHCHCH]* + 8.5 H2(g)", "rev-vdW-DF2": 3.68, "r²SCAN+rVV10": 4.23, "optB88-vdW": 3.67, "RPBE": 5.73, "range": "2.06 eV, 48% of their mean size (0.56 eV without RPBE)", "signs": "agree"}, "in_rev-vdW-DF2": {"bonded": "O to 1 Mo; C to 1 Mo (×2); C to 2 Mo (×2)", "bonds_to_the_slab_Å": {"O1–Mo(s)": [1.91], "C4–Mo(s)": [2.18], "C6–Mo(s)": [2.37, 2.45], "C8–Mo(s)": [2.37, 2.45], "C10–Mo(s)": [2.18]}, "own_bonds_Å": {"O1–C2": 1.42, "C2–C4": 1.54, "C4–C6": 1.47, "C6–C8": 1.48, "C2–C10": 1.54, "C8–C10": 1.47}, "bader_charge_e": -1.46, "bader_charges_e": {"O1": -1.06, "C2": 0.54, "C4": -0.25, "C6": -0.27, "C8": -0.27, "C10": -0.25}, "work_function_eV": {"clean": 4.27, "with_it": 4.07}, "d_band_centre_of_the_bonded_atoms_when_clean_eV": -0.12, "largest_move_of_a_slab_atom_Å": 0.16, "wavenumbers_cm-1": "143 148 215 255 304 364 401 414 478 602 651 666 721 729 808 847 895 910 914 962 1032 1038 1148 1215 1230 1276 1286 1292 2847 2941 2944 3019 3034", "poses_and_their_eV_above_it_on_the_structures_mesh": [["O to 1 Mo; C to 1 Mo (×2); C to 2 Mo (×2)", 0.0], ["O to 2 Mo; C to 1 Mo (×2); C to 2 Mo (×2)", 0.06], ["O to 2 Mo; C to 1 Mo (×2); C to 2 Mo (×2)", 0.13], ["O to 2 Mo; C to 1 Mo (×3); C to 2 Mo (×2)", 0.3]], "structure_Å": "O1 0.00 0.00 1.76; C2 0.43 -1.24 2.30; H3 0.38 -1.10 3.40; C4 1.87 -1.66 1.96; H5 2.65 -1.27 2.63; C6 1.87 -3.12 1.72; H7 2.64 -3.77 2.13; C8 0.47 -3.60 1.72; H9 0.27 -4.60 2.13; C10 -0.44 -2.47 1.96; H11 -1.29 -2.65 2.63; Mo(s) -0.32 0.90 0.11; Mo(s) 2.98 -1.81 0.09; Mo(s) 1.32 -3.80 -0.57; Mo(s) -1.21 -3.28 0.08"}, "run_times": ["a search for a fragment's poses with the learned potential PET-MAD (95 atoms): 689 s on 16 vCPUs (Intel Xeon).", "relaxations with a learned potential, and not DFT (95 atoms): 17 s on one shared H100.", "rev-vdW-DF2 relaxation of a slab, 5 runs (84 to 95 atoms): 71 to 761 s each on 16 vCPUs (AMD EPYC, Intel Xeon).", "rev-vdW-DF2 single point on a slab, with a search for lower electronic states, 4 runs (84 to 95 atoms): 73 to 941 s each on 16 vCPUs (AMD EPYC, Intel Xeon).", "r²SCAN+rVV10 single point on a slab, with a search for lower electronic states, 2 runs (84 to 95 atoms): 220 to 770 s each on 16 vCPUs (AMD EPYC, Intel Xeon).", "optB88-vdW single point on a slab, with a search for lower electronic states, 2 runs (84 to 95 atoms): 70 to 245 s each on 16 vCPUs (AMD EPYC, Intel Xeon).", "RPBE single point on a slab, with a search for lower electronic states, 2 runs (84 to 95 atoms): 80 to 144 s each on 16 vCPUs (AMD EPYC, Intel Xeon).", "rev-vdW-DF2 force constants of an adsorbate by finite differences in the DFT code, 2 runs (95 atoms): 1,172 to 2,209 s each on 16 vCPUs (AMD EPYC, Intel Xeon)."]}